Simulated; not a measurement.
{"formula": "Mn5Fe5Ga2", "space_group": "C2/m", "property": "electric field gradients and quadrupole couplings", "method": {"name": "r²SCAN", "program": "dft", "known_error": "In our tests on 74 crystals, none a known magnet or with a U, 83 quadrupole couplings lay typically 10% from the measured ones, but small ones can be far off, and in four salts with nearly degenerate d orbitals Fe's Mössbauer splittings were mostly 1.6 to 3 times too large."}, "notes": ["The gradients are for atoms at rest. Vzz is the tensor's principal value of largest size. A coupling is the size of eQVzz/h, for the isotope's tabulated quadrupole moment Q (Stone, IAEA, INDC(NDS)-0833, 2021). A site's number counts its element's sites in the structure's order.", "The gradients are those of the magnetic state, whose order, uneven filling of the orbitals or slight distortion can give a site a gradient or an asymmetry that the structure's symmetry forbids. Where it makes a site's atoms differ, the largest is given. An NQR line leaves out the hyperfine field of that order, which would split it.", "The remaining notes are on the crystal's structure and ground state.", "r²SCAN puts the magnetic metals Cr, Fe and Co too low in energy beside many of their compounds, so one that has been made can seem unstable, most of all where that element is among its competing phases.", "r²SCAN can give a metal moments that are too large, or that the real one lacks, and can choose the wrong order.", "r²SCAN's large moments on Mn made several metals' volumes over 5% too large in our tests."], "caution": "Some of these results are doubtful; see the notes after them.", "values": {"sites": {"Mn1": {"Vzz_1e21_V_per_m2": -0.55, "asymmetry": 0.46, "isotope": "55Mn", "quadrupole_coupling_size_MHz": 4.4, "highest_NQR_line_MHz": 1.27}, "Mn2": {"Vzz_1e21_V_per_m2": -3.55, "asymmetry": 0.81, "isotope": "55Mn", "quadrupole_coupling_size_MHz": 28.3, "highest_NQR_line_MHz": 7.72}, "Mn3": {"Vzz_1e21_V_per_m2": -1.83, "asymmetry": 0.94, "isotope": "55Mn", "quadrupole_coupling_size_MHz": 14.6, "highest_NQR_line_MHz": 3.89}, "Fe1": {"Vzz_1e21_V_per_m2": -2.34, "asymmetry": 0.67}, "Fe2": {"Vzz_1e21_V_per_m2": 1.64, "asymmetry": 0.55}, "Fe3": {"Vzz_1e21_V_per_m2": -6.68, "asymmetry": 0.6}, "Ga": {"Vzz_1e21_V_per_m2": -2.54, "asymmetry": 0.86, "Vzz_axis": "at 47° to its shortest bond (to Mn)", "isotope": "69Ga", "quadrupole_coupling_size_MHz": 10.5, "highest_NQR_line_MHz": 5.87}}}, "structure": {"cell": {"a": 11.277, "b": 3.847, "c": 8.133, "beta": 117.47}, "sites": [["Mn", "2a", 0, 0, 0], ["Mn", "4i", 0.081, 0, 0.7492], ["Mn", "4i", 0.2475, 0, 0.2526], ["Fe", "2d", 0, 0.5, 0.5], ["Fe", "4i", 0.3313, 0, 1.0032], ["Fe", "4i", 0.4171, 0, 0.7435], ["Ga", "4i", 0.1603, 0, 0.502]], "relaxed_in": "r²SCAN", "starting_structure": "a calculated one from the Alexandria database"}, "ground_state": {"method": "r²SCAN", "program": "dft", "energy_above_hull_meV_per_atom": 103, "magnetic_order": "ferrimagnetic"}, "notes_on_the_results": {"notes": ["By Löwdin's projections, Ga's p orbital along the axis of Vzz holds 1.05 electrons, and the two across it 0.90 each on average. These counts move charge from anions to cations, so they compare only between sites with like neighbours, and to about 0.03 electron. In our tests an imbalance of under 0.2 electron followed the gradient poorly.", "At Mn1, Mn2, Mn3, Fe1, Fe2 and Fe3, a coarser mesh of k-points may change the gradient by up to a quarter, or by 0.04 × 10²¹ V/m² where it is small.", "Where the asymmetry is near 1, Vzz's sign and axis say little."]}, "run_times": {"this_property": ["r²SCAN single point with electric field gradients, 2 runs (12 atoms, spin-polarised): 66 s (648 k-points) and 99 s (1,152 k-points) on 16 vCPUs (AMD EPYC).", "r²SCAN single point (12 atoms, 648 k-points, spin-polarised): 81 s on 16 vCPUs (AMD EPYC).", "Together these used 66 vCPU-minutes."]}}